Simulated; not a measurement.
{"formula": "Fr4H2S", "space_group": "I-42d", "property": "electric field gradients and quadrupole couplings", "method": {"name": "r²SCAN+rVV10", "program": "dft", "known_error": "In our tests on 74 crystals, 83 quadrupole couplings of various elements lay typically 10% from the measured ones, and within 25% four times in five, though small ones can be far off."}, "notes": ["The gradients are for atoms at rest. Vzz is the tensor's principal value of largest size. A coupling is the size of eQVzz/h, for the isotope's tabulated quadrupole moment Q (Stone, IAEA, INDC(NDS)-0833, 2021).", "We haven't compared a gradient at Fr with measurement, so the known error doesn't cover it.", "Our tests had no ²H.", "The values leave out spin–orbit coupling.", "The remaining notes are on the crystal's structure and ground state.", "Nearly all the compounds of Fr from which the hull is built are copies of like elements' compounds, so a missing competing phase is likelier than usual.", "The gap in r²SCAN+rVV10 is typically 20 to 30% too narrow, by our tests."], "caution": "The crystal's structure or ground state is in some doubt; see the notes after the results.", "values": {"sites": {"Fr": {"Vzz_1e21_V_per_m2": -15.9, "asymmetry": 0.37}, "H": {"Vzz_1e21_V_per_m2": -0.045, "asymmetry": 0.4, "isotope": "2H", "quadrupole_coupling_size_MHz": 0.0031, "highest_NQR_line_MHz": 0.0026}, "S": {"Vzz_1e21_V_per_m2": 0.53, "asymmetry": 0.0, "Vzz_axis": "along c", "isotope": "33S", "quadrupole_coupling_size_MHz": 0.888, "highest_NQR_line_MHz": 0.444}}}, "structure": {"cell": {"a": 10.275, "c": 9.839}, "sites": [["Fr", "16e", 0.0593, 0.1845, 0.3163], ["H", "8d", 0.3579, 0.25, 0.125], ["S", "4a", 0, 0, 0]], "relaxed_in": "r²SCAN+rVV10", "starting_structure": "a guess, made by putting other elements into another crystal's structure, with its cell estimated from like compounds, by learned potentials and a fit to DFT's volumes"}, "ground_state": {"method": "r²SCAN+rVV10", "program": "dft", "energy_above_hull_meV_per_atom": 21, "magnetic_order": "none"}, "notes_on_the_results": {"notes": ["By Löwdin's projections, S's p orbital along the axis of Vzz holds 1.82 electrons, and the two across it 1.81 each on average. These counts move charge from anions to cations, so they compare only between sites with like neighbours, and to about 0.03 electron. In our tests an imbalance of under 0.2 electron followed the gradient poorly.", "The remaining notes are on the crystal's structure and ground state.", "The crystal's relaxation moved far from the starting structure."]}, "run_times": {"this_property": ["r²SCAN+rVV10 single point with electric field gradients (14 atoms, 72 k-points): 76 s on 4 vCPUs (Intel Xeon).", "r²SCAN+rVV10 single point (14 atoms, 72 k-points): 96 s on 4 vCPUs (Intel Xeon).", "Together these used 11 vCPU-minutes."]}}